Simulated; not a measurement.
{"property": "core-level binding energies and their shifts (XPS)", "surface": "bare GaAs(110)", "species": "AlMe2(OiPr) (isopropoxodimethylaluminium), adsorbed whole. Its O is bonded to 1 Ga of the surface; its Al is bonded to 1 As of the surface.", "structure_from": "r²SCAN+rVV10 in our DFT code relaxed it, after a search with a learned potential. It's the lowest structure found in which the adsorbate stays whole, and its reactions, which may lead lower, weren't searched for. In that functional it lies at -1.80 eV from the clean slab and the free adsorbate.", "series": ["Core levels after adsorption of compounds of Al on bare GaAs(110), changing the ligands", "Core levels after adsorption of AlMe2(OiPr) on the bare (110) faces of zinc-blende semiconductors, changing the compound"], "slab": "The slab was cut from the bulk crystal, with 5 atomic layers and a bare, relaxed back. The lowest 2 are held. Here its cell has 30 Ga, 30 As, Al, 5 C, 13 H and O in all, on 1.35 nm², which makes 0.74 of the added species per nm².", "definition": "A binding energy is the energy that takes one electron out of that atom's core shell, with the other electrons relaxed and the nuclei held, as in the main line of an X-ray photoelectron spectrum (XPS). It counts from the clean face's vacuum level, with the substrate's own lines held where they are on the clean face, as spectra are aligned in practice. A measured spectrum counts from the sample's Fermi level, and so lies several eV lower, so it's the distances between the lines here, the substrate's included, that compare with one. A shift is this line less the other, so that a positive one is a higher binding energy. Its initial-state part is the change in the depth of the shell's Kohn–Sham level without a hole, and its final-state part is the rest, which is negative where the hole is better screened. Satellites, multiplets and vibrations are left out.", "method": "Plane-wave PAW DFT in VASP 6.6.1, in r²SCAN, HSE06 and PBEsol, all on that one structure, with a cutoff of 450 eV, real-space projectors, Gaussian smearing of 0.05 eV, a shifted 2×2 mesh, and the Coulomb kernel cut off across the vacuum. The PAW files are Ga_d, As_GW, Al_GW, C, H and O. Each energy is the difference of two self-consistent total energies, with and without the hole (ΔSCF). The hole is spherical and has no spin, and the rest of the core is frozen. The runs have no spin. The electron leaves the slab. Our own classical correction turns the thin slab, with a hole in every cell, into a thick solid with one hole. It treats the hole as a charge in a layered dielectric (after Komsa and Pasquarello, Phys. Rev. Lett. 110, 095505, 2013), whose permittivity is the slab's own answer to a field in r²SCAN. With a hole the bands' fillings are held, with few or no empty bands, so VASP's warnings of too few bands and of their order are expected. The energy is minimised until a step gains under 3 meV, or for at most 16 steps (twice, if those still gain over 30), in PBEsol from the ground state's orbitals, and then in each other functional from the last one's. That aims at the state which grows out of the ground state, though where the hole pulls an empty level down, electrons can drift into it. HSE06 took one point of that mesh, plus r²SCAN's change from there to the whole mesh. Charges are Bader's, from critic2, and count the hole's own. They're only a rough guide to a shift, since a hole makes its atom's basin swell, and the border between two atoms of one element moves easily. So a species' gain of Bader electrons overstates what the hole draws from the slab, most of all where its atom is bonded to the surface. A bond here is a distance within about 0.4 Å of the sum of two covalent radii.", "scale": "The calculation gives only differences, so each functional is made to match one measured line of each element, which no shift depends on: Al 2p3/2 at 72.7 eV from the Fermi level in aluminium (as given by Preobrajenski et al., 2021), with HSE06 made to match r²SCAN on AlCl3 gas instead; O 1s at 539.9 eV in H2O gas (as given by Ozaki et al., 2016); C 1s at 290.84 eV in CH4 gas (as given by Wang and Chong, 2025); Ga 2p3/2 at 1116.4 eV from the Fermi level in gallium (as given by the X-Ray Data Booklet), with HSE06 made to match r²SCAN on GaMe3 gas instead; As 3d5/2 at 41.7 eV from the Fermi level in arsenic (as given by the X-Ray Data Booklet), with HSE06 made to match r²SCAN on AsH3 gas instead. ", "known_errors": "Our lab check was on bare and ended faces of Si, Ge, diamond and SiC, small organic molecules on Si and Ge, and bare III–V faces. r²SCAN missed 31 measured shifts between two lines of one element in one sample by 0.12 eV on average, or 25% of their mean size (HSE06 by 0.12 eV and PBEsol by 0.14 eV), and by 0.6 at most, and had the right sign in 24 of the 25 of 0.2 eV or more. It missed 6 distances between lines of unlike elements by 0.17 eV on average, or 0.06% (HSE06 by 0.16 eV and PBEsol by 0.24 eV), and by 0.3 at most. In a change of those from one species or surface to another it missed by 0.23 eV, or 25% of the changes' mean size. That met our own marks. It had no case like this one, with such a species on this sort of substrate, so these values' errors may be larger. The scale of Al, Ga and As is set in a metallic crystal, and carries over to other materials less well. On such scales r²SCAN's binding energies of gases were off from measurements by -0.1 to +0.1 eV for Sn, -1.2 to -0.3 eV for Ti, -1.1 to -0.3 eV for Cr, +0.3 to +0.4 eV for Fe and +0.2 to +0.9 eV for Co (at most 0.3%), and no other element was tested. A distance between such a line and another element's has that error too, and shifts between like compounds should be surer. On the molecules by which we chose the PAW files, r²SCAN's shifts differed on average from those of all-electron PySCF, whose whole core relaxes, by 0.15 eV for Al (6%; 6 molecules; 0.09 eV in the final-state part alone), 0.03 eV for O (2%; 8 molecules; 0.05 eV in the final-state part alone), 0.05 eV for C (1%; 10 molecules; 0.03 eV in the final-state part alone), 0.04 eV for Ga (2%; 4 molecules; 0.29 eV in the final-state part alone) and 0.07 eV for As (3%; 3 molecules; 0.03 eV in the final-state part alone). In tests on a few insulators and semiconductors, a line moved by 0.03 eV on average and 0.16 at most with the holes twice as far apart, at the same coverage (21 holes, in PBEsol); by 0.03 eV on average and 0.10 at most with a thicker slab (9 holes, in PBEsol); by 0.01 eV on average and 0.08 at most with a finer k-mesh (15 holes, in PBEsol); by 0.03 eV on average and 0.13 at most with a cutoff of 600 eV and exact projectors (9 holes, in r²SCAN). Between our thin slabs of one compound, the distance of the substrate's own lines from each other varies by up to about 0.4 eV (0.7 in SrTiO₃). No shift of a surface species from a free molecule was checked against measurements, and such a one also has the error of the face's vacuum level. The lines are for this coverage, and include the field of the species in the other cells. In three PBEsol tests outside metals, a quarter of the coverage moved a line by 0.14 to 0.37 eV, or 14 to 27% of the species' change to the vacuum level. A line also depends on its structure: bonds 0.02 Å shorter moved one molecule's Hf 4f by 0.22 eV.", "substrate": {"about": "Its own lines are of a hole on one atom near the clean slab's middle, which is only 4 Å under its outermost atoms, moved by their initial-state shifts to the mean of that element's atoms there.", "binding_energy_eV": {"Ga 2p3/2": {"r²SCAN": 1121.82, "HSE06": 1121.84, "PBEsol": 1121.66}, "As 3d5/2": {"r²SCAN": 45.7, "HSE06": 45.74, "PBEsol": 45.76}}, "electronic_permittivity_in_the_slab's_middle_in_r²SCAN": 12.3, "change_of_the_vacuum_level_from_the_clean_face's_in_r²SCAN_eV": -0.41}, "lines": [{"line": "Al 2p3/2", "atom": "Al1", "which_is": "Al in AlMe2(OiPr), bonded to O and 2 C, and to As of the surface", "atoms_like_it_with_itself": 1, "bond_lengths_ang": {"O": [1.85], "C": [1.97, 1.98], "surface As": [2.6]}, "height_over_the_clean_face's_outermost_heavy_atom_ang": 1.7, "binding_energy_eV": {"r²SCAN": 78.08, "HSE06": 78.02, "PBEsol": 77.96}, "shifts": [{"from": "free AlMe2(OiPr)'s Al bonded to O and 2 C", "eV": {"r²SCAN": -1.35, "HSE06": -1.41, "PBEsol": -1.42}, "initial-state_part_in_r²SCAN_eV": 0.74, "final-state_part_in_r²SCAN_eV": -2.09}], "in_r²SCAN": {"bader_charge_without_and_with_the_hole_e": [2.29, 2.17], "species'_gain_of_bader_electrons_with_the_hole": 0.55, "correction_for_the_hole's_images_already_included_eV": 2.48}}, {"line": "O 1s", "atom": "O2", "which_is": "O in AlMe2(OiPr), bonded to C and Al, and to Ga of the surface", "atoms_like_it_with_itself": 1, "bond_lengths_ang": {"C": [1.48], "Al": [1.85], "surface Ga": [2.02]}, "height_over_the_clean_face's_outermost_heavy_atom_ang": 1.3, "binding_energy_eV": {"r²SCAN": 536.6, "HSE06": 536.55, "PBEsol": 536.66}, "shifts": [{"from": "free AlMe2(OiPr)'s O bonded to C and Al", "eV": {"r²SCAN": -0.19, "HSE06": -0.19, "PBEsol": -0.26}, "initial-state_part_in_r²SCAN_eV": 1.88, "final-state_part_in_r²SCAN_eV": -2.07}], "in_r²SCAN": {"bader_charge_without_and_with_the_hole_e": [-1.33, -0.8], "species'_gain_of_bader_electrons_with_the_hole": 0.24, "correction_for_the_hole's_images_already_included_eV": 2.46}}, {"line": "C 1s", "atom": "C3", "which_is": "C in AlMe2(OiPr), bonded to 3 H and Al", "atoms_like_it_with_itself": 2, "bond_lengths_ang": {"H": [1.09, 1.09, 1.1], "Al": [1.97]}, "height_over_the_clean_face's_outermost_heavy_atom_ang": 3.1, "binding_energy_eV": {"r²SCAN": 288.22, "HSE06": 288.23, "PBEsol": 288.29}, "shifts": [{"from": "free AlMe2(OiPr)'s C bonded to 3 H and Al", "eV": {"r²SCAN": -1.36, "HSE06": -1.39, "PBEsol": -1.39}, "initial-state_part_in_r²SCAN_eV": 0.19, "final-state_part_in_r²SCAN_eV": -1.55}], "in_r²SCAN": {"bader_charge_without_and_with_the_hole_e": [-0.7, -1.34], "species'_gain_of_bader_electrons_with_the_hole": 0.16, "range_of_the_like_atoms'_initial-state_shifts_from_this_one_eV": [0.0, 0.32], "correction_for_the_hole's_images_already_included_eV": 2.75}}, {"line": "C 1s", "atom": "C4", "which_is": "C in AlMe2(OiPr), bonded to H, O and 2 C", "atoms_like_it_with_itself": 1, "bond_lengths_ang": {"H": [1.09], "O": [1.48], "C": [1.51, 1.52]}, "height_over_the_clean_face's_outermost_heavy_atom_ang": 2.5, "binding_energy_eV": {"r²SCAN": 291.25, "HSE06": 291.3, "PBEsol": 291.24}, "shifts": [{"from": "free AlMe2(OiPr)'s C bonded to H, O and 2 C", "eV": {"r²SCAN": -0.64, "HSE06": -0.64, "PBEsol": -0.7}, "initial-state_part_in_r²SCAN_eV": 1.01, "final-state_part_in_r²SCAN_eV": -1.65}], "in_r²SCAN": {"bader_charge_without_and_with_the_hole_e": [0.44, -0.62], "species'_gain_of_bader_electrons_with_the_hole": 0.19, "correction_for_the_hole's_images_already_included_eV": 2.63}}, {"line": "C 1s", "atom": "C5", "which_is": "C in AlMe2(OiPr), bonded to 3 H and C", "atoms_like_it_with_itself": 2, "bond_lengths_ang": {"H": [1.09, 1.09, 1.09], "C": [1.51]}, "height_over_the_clean_face's_outermost_heavy_atom_ang": 2.9, "binding_energy_eV": {"r²SCAN": 289.59, "HSE06": 289.58, "PBEsol": 289.55}, "shifts": [{"from": "free AlMe2(OiPr)'s C bonded to 3 H and C", "eV": {"r²SCAN": -0.71, "HSE06": -0.72, "PBEsol": -0.77}, "initial-state_part_in_r²SCAN_eV": 0.74, "final-state_part_in_r²SCAN_eV": -1.45}], "in_r²SCAN": {"bader_charge_without_and_with_the_hole_e": [0.18, -1.1], "species'_gain_of_bader_electrons_with_the_hole": 0.13, "range_of_the_like_atoms'_initial-state_shifts_from_this_one_eV": [0.0, 0.21], "correction_for_the_hole's_images_already_included_eV": 2.7}}, {"line": "Ga 2p3/2", "atom": "Ga6", "which_is": "surface Ga bonded to 3 As, and to O of the species", "atoms_like_it_with_itself": 1, "bond_lengths_ang": {"As": [2.44, 2.45, 2.49], "species O": [2.02]}, "height_over_the_clean_face's_outermost_heavy_atom_ang": -0.3, "binding_energy_eV": {"r²SCAN": 1121.85, "HSE06": 1121.88, "PBEsol": 1121.68}, "shifts": [{"from": "the substrate's own line", "eV": {"r²SCAN": 0.03, "HSE06": 0.04, "PBEsol": 0.02}, "initial-state_part_in_r²SCAN_eV": -0.36, "final-state_part_in_r²SCAN_eV": 0.39}], "in_r²SCAN": {"bader_charge_without_and_with_the_hole_e": [0.92, 0.89], "correction_for_the_hole's_images_already_included_eV": 2.2}}, {"line": "As 3d5/2", "atom": "As7", "which_is": "surface As bonded to 3 Ga, and to Al of the species", "atoms_like_it_with_itself": 1, "bond_lengths_ang": {"Ga": [2.42, 2.45, 2.47], "species Al": [2.6]}, "height_over_the_clean_face's_outermost_heavy_atom_ang": -0.2, "binding_energy_eV": {"r²SCAN": 45.82, "HSE06": 45.87, "PBEsol": 45.87}, "shifts": [{"from": "the substrate's own line", "eV": {"r²SCAN": 0.12, "HSE06": 0.13, "PBEsol": 0.1}, "initial-state_part_in_r²SCAN_eV": -0.04, "final-state_part_in_r²SCAN_eV": 0.16}], "in_r²SCAN": {"bader_charge_without_and_with_the_hole_e": [-0.94, -0.9], "correction_for_the_hole's_images_already_included_eV": 2.18}}], "agreement_of_the_functionals": {"shifts_whose_sign_they_agree_on": 6, "shifts_whose_sign_they_disagree_on": 0, "other_shifts_within_0.1_eV_of_zero_in_one_or_more": 1, "their_mean_span": "0.05 eV, or 8% of the shifts' mean size"}, "clean_face's_top_atoms'_binding_energies_in_r²SCAN_eV": ["As bonded to 3 Ga, 0.0 Å deep: 45.49", "Ga bonded to 3 As, 0.7 Å deep: 1122.11"], "structure": {"about": "In Å, with z along the outward normal. The atoms with lines are numbered, and the rest of the species and the slab's nearest atoms follow.", "cell_ang": [[11.98, 0.0, 0.0], [0.0, 11.295, 0.0], [0.0, 0.0, 23.0]], "atoms": ["Al1 0.00 0.00 0.00", "O2 1.29 1.26 -0.39", "C3 0.54 -1.28 1.39", "C4 1.98 1.88 0.76", "C5 3.15 1.02 1.18", "Ga6 1.51 2.46 -2.01", "As7 -0.31 -1.76 -1.90", "H 0.73 -0.88 2.38", "H 1.44 -1.84 1.10", "H -0.26 -2.02 1.49", "C -1.78 0.85 0.07", "H -2.29 0.80 -0.90", "H -1.74 1.90 0.39", "H -2.45 0.33 0.76", "C 1.00 2.22 1.87", "H 3.71 1.53 1.97", "H 3.81 0.84 0.34", "H 2.81 0.05 1.57", "H 2.38 2.83 0.39", "H 0.22 2.88 1.50", "H 0.55 1.33 2.31", "H 1.54 2.74 2.67", "Ga -2.40 2.74 -2.29", "Ga 1.74 -2.95 -2.40", "As 1.61 0.94 -3.92", "Ga -2.43 -2.89 -2.36", "As -0.41 3.95 -1.69", "Ga -0.37 -0.45 -3.99", "As 3.54 3.87 -1.69", "As -2.39 0.94 -3.94", "As 3.65 -1.71 -1.69", "As -4.39 -1.68 -1.68"]}, "run_times": ["the ground state of a slab in VASP, in PBEsol and then r²SCAN, with its answer to a field (80 atoms): 519 s on 16 vCPUs (AMD EPYC).", "the ground state of a slab in VASP, in PBEsol and then r²SCAN and then HSE06 (80 atoms): 986 s on 16 vCPUs (Intel Xeon).", "a core hole of a slab in VASP, in PBEsol and then r²SCAN, 7 runs (80 atoms): 361 to 618 s each on 16 vCPUs (AMD EPYC, Intel Xeon).", "a core hole of a slab in VASP, in PBEsol and then r²SCAN and then HSE06, 7 runs (80 atoms): 723 to 1,749 s each on 16 vCPUs (AMD EPYC, Intel Xeon)."]}